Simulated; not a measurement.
{"formula": "C4H9CuNO3", "space_group": "P2_1/c", "property": "lattice thermal conductivity", "of": {"temperature_K": 300}, "method": {"name": "the phonons' Boltzmann equation with three-phonon, four-phonon and isotope scattering but none by spins, and wave-like tunnelling between branches, on forces from r²SCAN+rVV10", "program": "The DFT code, phono3py 4.13 and FourPhonon 1.3, with our own scripts for the force constants", "known_error": "In our tests near 300 K, some in PBEsol, crystals that were too anharmonic for this method or had imaginary modes came out at 0.3 to 4 times the measured value."}, "notes": ["The forces are those of the antiferromagnetic state that was calculated, at 0 K. Heat that the spins carry is left out, and so is their scattering of phonons. That scattering would lower the lattice's part, above all where the spins are disordered. In our test at 300 K, MnF₂, MnO and MnTe, and NiO and Fe₂O₃ with a U, came out at 0.7 to 1.4 times their measured conductivities, but Cr₂O₃ at 3.4 times.", "An element's sites are numbered in the order in which the structure lists them.", "Wavevectors q are in the reciprocal axes of the conventional cell.", "The remaining notes are on the crystal's structure and ground state.", "r²SCAN binds monovalent Cu in oxides too weakly against divalent Cu and the metal, by about 0.1 eV for each Cu atom in our test against measurement. So it makes Cu₂O unstable against CuO and Cu, though the real one is stable.", "Without a U, the gap in r²SCAN+rVV10 of a compound with moments on an open d shell can be several times too narrow.", "r²SCAN+rVV10 can choose the wrong magnetic order, or give one to a crystal that really has none."], "caution": "Some of these results are doubtful; see the notes after them.", "structure": {"cell": {"a": 8.288, "b": 8.62, "c": 8.318, "beta": 99.54}, "sites": [["N", "4e", 0.1843, 0.1136, 0.3506], ["H", "4e", 0.1589, 0.2288, 0.3616], ["H", "4e", 0.1648, 0.0644, 0.4581], ["H", "4e", 0.26, 0.6954, 0.0579], ["H", "4e", 0.3411, 0.2291, 0.6495], ["H", "4e", 0.3445, 0.5696, 0.5468], ["H", "4e", 0.3507, 0.0872, 0.9114], ["H", "4e", 0.3812, 0.5333, 0.8386], ["H", "4e", 0.438, 0.149, 0.4283], ["H", "4e", 0.4818, 0.6543, 0.3339], ["Cu", "4e", 0.0151, 0.027, 0.1787], ["C", "4e", 0.1877, 0.6714, 0.1558], ["C", "4e", 0.3061, 0.0518, 0.0233], ["C", "4e", 0.3557, 0.0911, 0.3297], ["C", "4e", 0.3861, 0.1513, 0.1659], ["O", "4e", 0.1348, 0.0651, -0.001], ["O", "4e", 0.1427, 0.5302, 0.1651], ["O", "4e", 0.1551, 0.722, 0.745]], "relaxed_in": "r²SCAN+rVV10", "starting_structure": "a measured one from the Crystallography Open Database"}, "values": {"conductivity_W_per_m_K": null}, "ground_state": {"method": "r²SCAN+rVV10", "program": "dft", "energy_above_hull_meV_per_atom": 170, "magnetic_order": "antiferromagnetic"}, "notes_on_the_results": {"notes": ["The conductivity isn't settled, since the calculation gives its phonons a mean width of 18.1% of their frequencies, counting none as over 100%, which is too wide for the method, whose limit is 8%. That width may be the method's error, since the crystal has stiff bonds, with phonons up to 3411 cm⁻¹, and where such bonds swing, as in a molecular ion, this method can overstate four-phonon scattering. Without four-phonon scattering, whose calculated rates are unsure once they are so high, the mean width would be 3.2%. The fitted force constants give no imaginary phonon.", "Much of the heat would pass by tunnelling between modes, which this method overestimates in a crystal of weakly bound layers, chains or molecules. The solution itself came to 1.52 W/(m K), as a mean over directions. That and the figures below may be far off, and count as no values. In our tests, crystals that were too anharmonic mostly came out at 0.4 to 0.9 times their measured conductivities, but CuI at 4 times. The force constants were fitted to the forces in 70 randomly displaced supercells, with Born charges found by perturbation theory with PBEsol+U, on the crystal as relaxed in that, with a U of 7 eV on Cu.", "By direction, the solution came to 1.24 W/(m K) along a, 1.63 along b and 1.77 along c, and its principal values are 1.09, 1.63 and 1.83. The lowest lies 17° from the normal to b and c. The lowest isn't settled, since much of it is tunnelling between modes, which this method overestimates across weakly bound layers or chains.", "The heat capacity is 1.95 MJ/(m³ K). In displacements as large as classical thermal motion's, the cubic forces are 13% of the harmonic ones. The strongest bonds set that figure, which says little of a loosely held atom. Over all the modes, most of which carry little heat, the phonons' widths are on average 18.1% of their frequencies, and would be 3.2% without four-phonon scattering. Four-phonon collisions make 35% of the scattering of those that carry the heat.", "Half of the heat is carried by phonons below 33 cm⁻¹, and nine tenths below 66, in a spectrum that reaches 3411 and whose widest gap runs from 1656 to 2927. Half is carried by free paths of over 8.9 nm, in modes that hold 0.55% of the heat capacity. Half is carried by phonons that are faster than 2.1 km/s, and half by those that live longer than 4.5 ps. These medians follow whichever modes still carry the heat, so more scattering can raise them.", "By frequency, in steps of 20 cm⁻¹ from zero, the shares of the heat are 18, 46, 25, 4, 1 and 1%, with 4% above 120. By branch, counted from the lowest at each wavevector, the first 6 carry 22, 38, 21, 3, 7 and 1%, and the other 210 together 8%.", "These are the 8 modes with the largest shares of the heat on this mesh of 75 wavevectors, each with its number of equivalent wavevectors, its frequency, speed and lifetime, and their joint share: branch 3 at q = (0, 0, 1/5), ×2, 39 cm⁻¹, 4.4 km/s, 5.0 ps, 6.4%; branch 2 at q = (0, 0, 1/5), ×2, 19 cm⁻¹, 2.4 km/s, 17 ps, 6.3%; branch 3 at q = (1/5, 0, 0), ×2, 29 cm⁻¹, 3.2 km/s, 8.5 ps, 6.1%; branch 2 at q = (1/5, 0, 0), ×2, 18 cm⁻¹, 2.1 km/s, 17 ps, 5.4%; branch 2 at q = (0, 1/3, 1/5), ×4, 33 cm⁻¹, 2.1 km/s, 4.7 ps, 3.8%; branch 2 at q = (1/5, 1/3, 0), ×4, 33 cm⁻¹, 2.0 km/s, 5.0 ps, 3.5%; branch 1 at q = (1/5, 1/3, 0), ×4, 31 cm⁻¹, 2.1 km/s, 3.6 ps, 3.0%; branch 2 at q = (0, 1/3, 0), ×2, 28 cm⁻¹, 1.9 km/s, 6.2 ps, 2.8%. The modes nearest Γ also stand for the longer waves that the mesh misses, so their shares, and those of the lowest frequencies, depend on the mesh. The four-phonon rates are sampled at random, so the lifetime and share of a mode that is scattered mostly that way can be far off.", "It would be 24% higher without four-phonon scattering, the same with one isotope of each element, and the same by relaxation times. Tunnelling between modes gives 74% of it, or 1.1 W/(m K), which is left out of the shares of the heat above. Our own correction for the longest sound waves, which phono3py's mesh samples poorly, gives 5% of the conductivity. In grains of 100 nm, whose walls scatter every phonon, it is 1.47 W/(m K), or 97% as much. That includes 1.1 W/(m K) of tunnelling, which was calculated again with the walls' scattering added to the modes' widths. Of the heat in those grains, tunnelling aside, half is carried below 36 cm⁻¹ and nine tenths below 68, and the lowest three branches carry 80%. Tunnelling isn't calculated again for the mean values without four-phonon scattering and with one isotope of each element, but is held at 1.1 W/(m K).", "By the fitted force constants, the lowest optical mode at Γ is 49 cm⁻¹, with 37% of its kinetic energy on Cu, 28% on O (11% on O1) and 24% on C; and the lowest mode of the waves that double the cell, at q = (1/2, 0, 0), is 21 cm⁻¹, moving the atoms mostly along b, with 38% of its kinetic energy on Cu, 28% on O and 21% on C. Under 40 cm⁻¹ the fit can be off by tens of cm⁻¹, and can hide a weak instability. A mode can be low because its atoms are heavy, so these shares needn't show which atom is held most loosely.", "At 300 K its phonons are strongly damped. Heat then also shifts their frequencies, which is left out, and can change the value by a third or more. The widths and the four-phonon share may be too high, and the conductivity too low, since the crystal has stiff bonds, with phonons up to 3411 cm⁻¹, and where such bonds swing, as in a molecular ion, this method can overstate four-phonon scattering. Hydrogen's zero-point motion is large, and its effect on the force constants is left out. In our test, r²SCAN gave LiH 1.5 times its measured conductivity, and NaH 3 times a pressed pellet's.", "In its harmonic spectrum, by frozen waves, a mode at Γ or on the zone's boundary is too soft, beside the calculation's noise, to be sure of its frequency or that it's real."]}, "run_times": {"this_property": ["Drawing of randomly displaced supercells: 18 s on 4 vCPUs (AMD EPYC).", "r²SCAN+rVV10 single point, 74 runs (spin-polarised): from 22 s (288 atoms, 2 k-points) to 7.7 min (360 atoms, 2×2×2 k-mesh) on 16 vCPUs, summing to 2.0 h.", "PBEsol+U single point, 2 runs (72 atoms, 3×3×3 k-mesh, spin-polarised): 17 to 31 s each on 16 vCPUs.", "PBEsol+U search for the lowest filling of the orbitals (72 atoms, 6 k-points, spin-polarised, light settings): 1.7 min on 4 vCPUs (Intel Xeon).", "PBEsol+U relaxation, 2 runs (72 atoms, spin-polarised): 90 s (3×3×3 k-mesh, 15 steps) and 2.2 min (72 k-points, 2 steps) on 16 vCPUs.", "PBEsol+U single point with band energies, 2 runs (72 atoms, 72 k-points, spin-polarised): 3.0 min (bands at 69 k-points) and 4.1 min (bands at 39 k-points) on 16 vCPUs (Intel Xeon).", "PBEsol+U DFPT permittivity and Born charges with their ground state (72 atoms, 24 k-points, further k-points of its own for the field's response, spin-polarised): 4.2 min on 16 vCPUs (Intel Xeon).", "phono3py and FourPhonon, phonon Boltzmann transport with three-phonon scattering and randomly sampled four-phonon processes, after a fit of force constants to given forces (72 atoms, 75 three-phonon q-points): 45 min on 32 vCPUs (Intel Xeon).", "Together these used 60 vCPU-hours."]}}